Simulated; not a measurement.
{"material": "amorphous Al₅₄Hf₃₇Y₉ oxide", "family": "amorphous high-κ oxides", "design": {"base": "Al", "second": "Y", "second_percent": 9, "third": "Hf", "third_percent": 37, "fourth": null, "fourth_percent": 0, "nitrogen": 0}, "nominal_atomic_percent": {"Al": 20.11, "Hf": 13.78, "O": 62.76, "Y": 3.35}, "method": "The learned potential PET-MAD-S 1.6 cooled 6 melts of about 102 atoms (starting temperature 3900 to 4500 K) at 85 to 99 K/ps, with its pressure corrected to DFT's, to 45% of their starting temperature, and then to 300 K in a few ps. r²SCAN+rVV10 then relaxed each glass's atoms and volume at 0 K. Springs kept the hot anions from pairing. So fast a quench leaves more disorder than a real glass has, and the composition may really crystallise or unmix. VASP then calculated the cells in r²SCAN+rVV10 at one k-point, without spin. A cell counts as relaxed if no force is over 0.15 eV/Å. A learned potential proposes how the ions follow a strain or a field, and directions in which it slides are pinned. That can leave one cell's modulus a fifth too high. The moduli are Voigt's averages, an upper bound. Neighbours are counted within 1.32 times the cation's usual distance to its three nearest anions, and their means are over the cations. The mean bond length averages each kind of bond's median. The formation energy is from the elements' crystals and molecules, whose runs had their own cutoff and k-meshes, with no correction. The electrons' responses are plain r²SCAN's. The spectrum is of independent electrons on a finer mesh, with the empty bands raised by HSE06's shift. Tauc's line is fitted where α is 30,000 to 200,000 per cm, and no gap is given where it ends well below the cells' lowest transitions. The index is at 633 nm, from ε∞ in a finite field, with that spectrum's dispersion.", "check_against_measurements": {"summary": "Against measurements on dense films and bulk glasses of oxides and oxynitrides, this method's mean error, and its root-mean-square error in a change, were: density 1% low and 5% (45 cases); Young's modulus 18% low and 21% (29 cases); index 1% high and 3% (34 cases); dielectric constant κ 3% low and 37% (76 cases); Tauc gap 13% low and 23% (31 cases, and 1 with no value). Over amorphous materials of all sorts, they were 1% high and 2% for 50 bond lengths, and 1% high and 13% for 53 coordination numbers. No formation energy or thermal conductivity was compared.", "properties": {"density": {"bar": "met", "least_change_taken_as_resolved": "12%"}, "Young's modulus": {"bar": "missed, with an error in a change of 21% (23% among films), against a bar of 11% and 64% for predicting no change", "least_change_taken_as_resolved": "26%"}, "refractive index": {"bar": "missed, with an error in a change of 4.1% among films, against a bar of 3.5% and 19% for predicting no change", "least_change_taken_as_resolved": "7%"}, "dielectric constant κ": {"bar": "missed, with an error in a change of 37% (45% among films), against a bar of 15% and 90% for predicting no change", "least_change_taken_as_resolved": "57%"}, "Tauc gap": {"bar": "missed, with an error in a change of 23%, against a bar of 9% and 39% for predicting no change", "least_change_taken_as_resolved": "26%"}, "mean bond length": {"bar": "missed, with an error in a change of 2.7% among films, against a bar of 2% and 22% for predicting no change", "least_change_taken_as_resolved": "4%"}, "mean coordination number": {"bar": "missed, with an error in a change of 13% (15% among films), against a bar of 10% and 69% for predicting no change", "least_change_taken_as_resolved": "17%"}}}, "density_g_per_cm3": {"mean": 6.035, "standard_error": 0.045, "cells": 6}, "youngs_modulus_gpa": {"mean": 146.609, "standard_error": 2.983, "cells": 6}, "refractive_index": {"mean": 1.879, "standard_error": 0.007, "cells": 4}, "static_dielectric_constant": {"mean": 13.843, "standard_error": 0.808, "cells": 4}, "tauc_gap_ev": {"mean": 5.809, "standard_error": 0.061, "cells": 4}, "mean_coordination": {"mean": 5.395, "standard_error": 0.033, "cells": 6}, "mean_bond_length_angstrom": {"mean": 1.991, "standard_error": 0.005, "cells": 6}, "formation_energy_ev_per_atom": {"mean": -3.474, "standard_error": 0.007, "cells": 6}, "reuss_lower_bound_on_youngs_modulus_gpa": 129.431, "neighbours": {"Al": {"O": {"number": 4.585, "median_distance_angstrom": 1.806}}, "Hf": {"O": {"number": 6.262, "median_distance_angstrom": 2.106}}, "O": {"Al": {"number": 1.469, "median_distance_angstrom": 1.806}, "Hf": {"number": 1.37, "median_distance_angstrom": 2.106}, "Y": {"number": 0.365, "median_distance_angstrom": 2.306}}, "Y": {"O": {"number": 6.667, "median_distance_angstrom": 2.306}}}, "spectrum": {"note": "Near and below the gap it includes the defect states that so fast a quench leaves.", "photon_energy_ev": [4.8, 5.3, 5.8, 6.3, 6.8, 7.3, 7.8, 8.3, 8.8], "epsilon_2": [0.0, 0.0, 0.037, 0.235, 0.785, 1.672, 2.729, 3.455, 3.739]}, "notes_on_the_results": {"remarks": ["HSE06's highest filled and lowest empty levels at Γ, which may be a defect's, lie 5.45, 5.45, 5.46, 5.61 eV apart in the cells. It puts the six levels on each side of the gap 1.14 eV further apart, on average, than r²SCAN does.", "Tauc's line is fitted to the cells' mean r²SCAN spectrum of independent electrons, raised by that much, where α is 30,000 to 200,000 cm⁻¹. α first reaches 10,000 cm⁻¹ at 6.00 eV and 100,000 cm⁻¹ at 6.75 eV.", "The cells' own indices are 1.887, 1.895, 1.869, 1.864, and those cells' mean density is 6.076 g/cm³."]}, "run_times": ["melt and quench on the learned potential PET-MAD-S 1.6 (with VASP's single points, to correct its pressure), 6 runs (102 atoms): 5,725 to 5,938 s each on 4 vCPUs (AMD EPYC).", "r²SCAN+rVV10 relaxation in VASP, 6 runs (102 atoms): 375 to 535 s each on 16 vCPUs (AMD EPYC, Intel Xeon).", "r²SCAN response to a field in VASP, 4 runs (102 atoms): 867 to 1,927 s each on 16 vCPUs (AMD EPYC, Intel Xeon).", "r²SCAN+rVV10 force constants in VASP, 4 runs (102 atoms): 543 to 969 s each on 16 vCPUs (AMD EPYC).", "r²SCAN+rVV10 elastic constants in VASP, 6 runs (102 atoms): 667 to 1,782 s each on 16 vCPUs (AMD EPYC, Intel Xeon).", "HSE06 levels in VASP, 4 runs (102 atoms): 126 to 279 s each on 16 vCPUs (AMD EPYC, Intel Xeon).", "r²SCAN optical spectrum in VASP, 4 runs (102 atoms): 544 to 658 s each on 16 vCPUs (AMD EPYC, Intel Xeon)."]}